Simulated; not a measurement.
{"formula": "In2Nb3F9", "space_group": "C2/m", "property": "electric field gradients and quadrupole couplings", "method": {"name": "r²SCAN", "program": "dft", "known_error": "In our tests on 74 crystals, 83 quadrupole couplings of various elements lay typically 10% from the measured ones, and within 25% four times in five, though small ones can be far off."}, "notes": ["The gradients are for atoms at rest. Vzz is the tensor's principal value of largest size. A coupling is the size of eQVzz/h, for the isotope's tabulated quadrupole moment Q (Stone, IAEA, INDC(NDS)-0833, 2021). A site's number counts its element's sites in the structure's order.", "Spin–orbit coupling is left out, which can move the gradients at and beside In. In our tests it moved some heavy elements' by next to nothing, and Bi's in Bi₂Se₃ by over half.", "The remaining notes are on the crystal's structure and ground state.", "The gap of a halide in r²SCAN is typically 25 to 35% too narrow, by our tests."], "caution": "Some of these results are doubtful; see the notes after them.", "values": {"sites": {"In": {"Vzz_1e21_V_per_m2": -6.38, "asymmetry": 0.52, "Vzz_axis": "at 21° to its shortest bond (to F)", "isotope": "115In", "quadrupole_coupling_size_MHz": 119, "highest_NQR_line_MHz": 19.4}, "Nb1": {"Vzz_1e21_V_per_m2": -14.9, "asymmetry": 0.07, "isotope": "93Nb", "quadrupole_coupling_size_MHz": 115, "highest_NQR_line_MHz": 19.2}, "Nb2": {"Vzz_1e21_V_per_m2": -13.5, "asymmetry": 0.13, "isotope": "93Nb", "quadrupole_coupling_size_MHz": 105, "highest_NQR_line_MHz": 17.4}, "F1": {"Vzz_1e21_V_per_m2": -6.11, "asymmetry": 0.07}, "F2": {"Vzz_1e21_V_per_m2": 4.73, "asymmetry": 0.99}, "F3": {"Vzz_1e21_V_per_m2": -6.17, "asymmetry": 0.25}, "F4": {"Vzz_1e21_V_per_m2": -5.58, "asymmetry": 0.12}, "F5": {"Vzz_1e21_V_per_m2": -5.79, "asymmetry": 0.09}, "F6": {"Vzz_1e21_V_per_m2": -4.46, "asymmetry": 0.62}}}, "structure": {"cell": {"a": 10.106, "b": 13.072, "c": 7.924, "beta": 110.01}, "sites": [["In", "8j", 0.1104, 0.1439, 0.3646], ["Nb", "4i", 0.3906, 0, 0.1615], ["Nb", "8j", 0.1221, 0.3956, 0.1452], ["F", "4g", 0, 0.2743, 0], ["F", "4i", 0.2661, 0, 0.3287], ["F", "4i", 0.2342, 0, 0.6859], ["F", "8j", -0.0118, 0.3856, 0.6751], ["F", "8j", 0.2514, 0.1127, 1.015], ["F", "8j", 0.2494, 0.2845, 0.3301]], "relaxed_in": "r²SCAN", "starting_structure": "a calculated one from the Alexandria database"}, "ground_state": {"method": "r²SCAN", "program": "dft", "energy_above_hull_meV_per_atom": 53, "magnetic_order": "none"}, "notes_on_the_results": {"notes": ["By Löwdin's projections, In's p orbital along the axis of Vzz holds 0.26 electrons, and the two across it 0.20 each on average. These counts move charge from anions to cations, so they compare only between sites with like neighbours, and to about 0.03 electron. In our tests an imbalance of under 0.2 electron followed the gradient poorly.", "Where the asymmetry is near 1, Vzz's sign and axis say little.", "The remaining notes are on the crystal's structure and ground state.", "The crystal's relaxation moved far from the starting structure."]}, "run_times": {"this_property": ["r²SCAN single point with electric field gradients (28 atoms, 80 k-points): 15 s on 16 vCPUs (AMD EPYC).", "r²SCAN single point (28 atoms, 80 k-points): 22 s on 16 vCPUs (AMD EPYC).", "Together these used 9.9 vCPU-minutes."]}}